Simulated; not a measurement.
{"formula": "InTeI", "space_group": "P2_1/c", "property": "lattice thermal conductivity", "of": {"temperature_K": 600}, "method": {"name": "the phonons' Boltzmann equation with three-phonon, four-phonon and isotope scattering, and wave-like tunnelling between branches, on forces from r²SCAN+rVV10", "program": "The DFT code, phono3py 4.13 and FourPhonon 1.3, with our own scripts for the force constants", "known_error": "Our test against measurement left out runs that failed such a check."}, "notes": ["Wavevectors q are in the reciprocal axes of the conventional cell.", "The values leave out spin–orbit coupling.", "The remaining notes are on the crystal's structure and ground state.", "The gap in r²SCAN+rVV10 is typically 20 to 30% too narrow, by our tests.", "With spin–orbit coupling a gap in r²SCAN+rVV10 is usually too narrow, so it needn't be nearer the real one than the gap without."], "caution": "Some of these results are doubtful; see the notes after them.", "values": {"conductivity_W_per_m_K": null}, "structure": {"cell": {"a": 8.061, "b": 7.739, "c": 8.412, "beta": 116.94}, "sites": [["In", "4e", 0.0327, 0.1957, 0.3874], ["Te", "4e", 0.1921, 0.6384, 0.9348], ["I", "4e", 0.3362, 0.1101, 0.1004]], "relaxed_in": "r²SCAN+rVV10", "starting_structure": "a measured one from the Crystallography Open Database"}, "ground_state": {"method": "r²SCAN+rVV10", "program": "dft", "energy_above_hull_meV_per_atom": 0, "magnetic_order": "none"}, "notes_on_the_results": {"notes": ["The conductivity isn't settled, since much of the heat would pass by tunnelling between modes, which this method overestimates in a crystal of weakly bound layers, chains or molecules.", "The solution itself came to 0.35 W/(m K), as a mean over directions. That and the figures below may be far off, and count as no values. The force constants were fitted to the forces in 118 randomly displaced supercells, with Born charges found by perturbation theory with r²SCAN.", "By direction, the solution came to 0.22 W/(m K) along a, 0.42 along b and 0.44 along c, and its principal values are 0.19, 0.42 and 0.44. The lowest lies 7° from the normal to b and c. The lowest isn't settled, since much of it is tunnelling between modes, which this method overestimates across weakly bound layers or chains.", "The heat capacity is 1.06 MJ/(m³ K). In displacements as large as classical thermal motion's, the cubic forces are 29% of the harmonic ones. The strongest bonds set that figure, which says little of a loosely held atom. Over all the modes, most of which carry little heat, the phonons' widths are on average 6.5% of their frequencies, and would be 3.4% without four-phonon scattering. Four-phonon collisions make 28% of the scattering of those that carry the heat.", "Half of the heat is carried by phonons below 21 cm⁻¹, and nine tenths below 62, in a spectrum that reaches 197 and whose widest gap runs from 83 to 112. Half is carried by free paths of over 5.3 nm, in modes that hold 1.9% of the heat capacity. Half is carried by phonons that are faster than 1.1 km/s, and half by those that live longer than 4.4 ps. These medians follow whichever modes still carry the heat, so more scattering can raise them.", "By frequency, in steps of 10 cm⁻¹ from zero, the shares of the heat are 14, 33, 21, 11, 4, 5, 6 and 2%, with 5% above 80. By branch, counted from the lowest at each wavevector, the first 6 carry 21, 25, 19, 3, 3 and 3%, and the other 30 together 25%.", "These are the 8 modes with the largest shares of the heat on this mesh of 729 wavevectors, each with its number of equivalent wavevectors, its frequency, speed and lifetime, and their joint share: branch 3 at q = (0, 1/9, 0), ×2, 13 cm⁻¹, 2.6 km/s, 18 ps, 2.0%; branch 2 at q = (0, 1/9, 0), ×2, 8 cm⁻¹, 1.6 km/s, 37 ps, 1.6%; branch 3 at q = (1/9, 1/9, 0), ×4, 14 cm⁻¹, 2.3 km/s, 10 ps, 1.6%; branch 3 at q = (0, 1/9, 1/9), ×4, 17 cm⁻¹, 2.4 km/s, 8.8 ps, 1.6%; branch 3 at q = (0, 0, 1/9), ×2, 12 cm⁻¹, 2.3 km/s, 18 ps, 1.6%; branch 3 at q = (1/9, 1/9, −1/9), ×4, 18 cm⁻¹, 2.5 km/s, 7.9 ps, 1.4%; branch 2 at q = (0, 1/9, 1/9), ×4, 9 cm⁻¹, 1.4 km/s, 24 ps, 1.4%; branch 1 at q = (0, 0, 1/9), ×2, 6 cm⁻¹, 1.4 km/s, 38 ps, 1.4%. The modes nearest Γ also stand for the longer waves that the mesh misses, so their shares, and those of the lowest frequencies, depend on the mesh. The four-phonon rates are sampled at random, so the lifetime and share of a mode that is scattered mostly that way can be far off.", "It would be 38% higher without four-phonon scattering, the same with one isotope of each element, and 1% lower by relaxation times, which treat every collision as resisting the flow. Tunnelling between modes gives 27% of it, or 0.10 W/(m K), which is left out of the shares of the heat above. Our own correction for the longest sound waves, which phono3py's mesh samples poorly, gives 7% of the conductivity. In grains of 100 nm, whose walls scatter every phonon, it is 0.33 W/(m K), or 94% as much. That includes 0.10 W/(m K) of tunnelling, which was calculated again with the walls' scattering added to the modes' widths. Of the heat in those grains, tunnelling aside, half is carried below 23 cm⁻¹ and nine tenths below 64, and the lowest three branches carry 62%. Tunnelling isn't calculated again for the mean values without four-phonon scattering and with one isotope of each element, but is held at 0.10 W/(m K).", "By the fitted force constants, the lowest optical mode at Γ is 25 cm⁻¹, with 51% of its kinetic energy on I, 26% on Te and 23% on In; and the lowest mode of the waves that double the cell, at q = (1/2, 0, 0), is 10 cm⁻¹, moving the atoms mostly along b, with 35% of its kinetic energy on Te, 33% on In and 32% on I. Under 40 cm⁻¹ the fit can be off by tens of cm⁻¹, and can hide a weak instability. A mode can be low because its atoms are heavy, so these shares needn't show which atom is held most loosely.", "At 600 K its phonons are strongly damped. Heat then also shifts their frequencies, which is left out, and can change the value by a third or more.", "A separate calculation of its harmonic spectrum, by frozen waves, found no imaginary mode at its own wavevectors."]}, "run_times": {"this_property": ["Drawing of randomly displaced supercells: 1 s on 4 vCPUs (AMD EPYC).", "r²SCAN+rVV10 single point, 122 runs: from 9 s (36 atoms, 4 k-points) to 58 s (60 atoms, 12 k-points) on 16 vCPUs, summing to 33 min.", "r²SCAN DFPT permittivity and Born charges with their ground state (12 atoms, 32 k-points, 120-point k-mesh for the density and further k-points of its own for the field's response): 94 s on 16 vCPUs (AMD EPYC).", "phono3py and FourPhonon, phonon Boltzmann transport with three-phonon scattering and randomly sampled four-phonon processes, after a fit of force constants to given forces (12 atoms, 729 three-phonon q-points): 7.4 min on 16 vCPUs (Intel Xeon).", "Together these used 11 vCPU-hours."]}}